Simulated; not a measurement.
{"formula": "SrPdAl2", "space_group": "Cmcm", "property": "Bader charges", "method": {"name": "r²SCAN, with Bader's analysis of the density", "program": "our DFT code", "known_error": "In our tests on over 100 crystals, our DFT code's and VASP's mean charges of an element differed by 0.01 e in the median, and by about 0.3 e at most, in perchlorates, where our DFT code's match a calculation with all the electrons."}, "notes": ["A Bader charge is not an oxidation state: in a salt it's usually smaller, and in an alloy it also counts how the atoms share the space.", "Our own script averages the atoms' charges, and gives any maximum of the density on a bond between two like atoms of a non-metal or metalloid to those atoms.", "Electrons between the atoms, as in an electride, count as an atom's unless the density has a maximum there."], "values": {"mean_charges_e": {"Sr": 1.34, "Pd": -3.03, "Al": 0.84}, "mean_basin_volumes_Å3": {"Sr": 20.6, "Pd": 34.2, "Al": 17.6}}, "structure": {"cell": {"a": 4.25, "b": 11.414, "c": 7.428}, "sites": [["Sr", "4c", 0, 0.0457, 0.25], ["Pd", "4c", 0, 0.7764, 0.25], ["Al", "8f", 0, 0.3179, 0.0619]], "relaxed_in": "r²SCAN", "starting_structure": "a calculated one from the Alexandria database"}, "ground_state": {"method": "r²SCAN", "program": "our DFT code", "energy_above_hull_meV_per_atom": 0, "magnetic_order": "none"}, "run_times": {"this_property": ["Our DFT code, r²SCAN single point with Bader charges (8 atoms, 540 k-points): 18 s on 4 vCPUs (AMD EPYC)."]}}